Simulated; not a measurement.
{"formula": "Fe2Pd8Bi", "space_group": "C2/m", "property": "orbital make-up of the electronic states", "method": {"name": "r²SCAN, with Löwdin's projections of the states", "program": "our DFT code", "known_error": "In our tests on 61 crystals, our DFT code and VASP agreed within 0.05 eV on a centre and 1 point on a share nine times in ten, but another choice of orbitals often changes a share by 10 to 60% of itself, and typically moves a centre by 0.1 eV, or by 0.3 for an early metal's d and 0.7 for a metal's p."}, "notes": ["Our DFT code projects the states on free atoms' orbitals, made orthogonal by Löwdin's method, and our own script averages over energy, so counts and shares are approximate.", "A shell's centre is the mean energy of the middle 80% of its filled states, over all its element's atoms, and its marks are the means around their 10% and 90% points. Its count includes its share of the bonds, so a formally empty shell has one too.", "Energies are from the Fermi level, and states are counted down to −12 eV, or −17 for Bi 6s and Bi 6p. A shell may have gaps between its marks, so its centre is a mean and needn't be a level. Weight in a distant band can pull a mark far out, and the centre too.", "Densities of states are of both spins, and are converged to about 5%, except beside narrow peaks and in dips. Those at the Fermi level are averaged over about 0.1 eV, so beside a steep edge they take in its tail.", "The rest of the states lies in shells that aren't named, such as most elements' outer s, or in no orbital, as between the atoms. Most metals' empty p shells aren't projected on, so their neighbours' counts and shares take in part of that weight.", "These states are calculated without spin–orbit coupling, which would split Bi 6p.", "The remaining notes are on the crystal's structure and ground state.", "r²SCAN puts the magnetic metals Cr, Fe and Co too low in energy beside many of their compounds, so one that has been made can seem unstable, most of all where that element is among its competing phases.", "r²SCAN can give a metal moments that are too large, or that the real one lacks, and can choose the wrong order."], "values": {"filled_shells": {"Fe 3d": {"electrons_per_atom": 6.3, "centre_eV": -4.02, "lower_mark_eV": -5.5, "upper_mark_eV": -1.3}, "Pd 4d": {"electrons_per_atom": 9.4, "centre_eV": -2.91, "lower_mark_eV": -4.9, "upper_mark_eV": -1.1}, "Bi 6s": {"electrons_per_atom": 1.7, "centre_eV": -11.43, "lower_mark_eV": -12.4, "upper_mark_eV": -2.9}, "Bi 6p": {"electrons_per_atom": 3.1, "centre_eV": -4.29, "lower_mark_eV": -6.1, "upper_mark_eV": -0.9}}, "states_at_the_fermi_level_per_eV_per_atom": 0.53, "mean_states_per_eV_per_atom_in_ranges_from_the_fermi_level": {"−1.5 to 0 eV": 1.0, "−0.3 to 0 eV": 0.5, "0 to 0.3 eV": 0.6, "0 to 1.5 eV": 0.71}, "shares_at_the_fermi_level_percent": {"Pd 4d": 43, "Fe 3d": 29, "Bi 6p": 7, "Bi 6s": 2, "the rest": 20}, "states_at_the_fermi_level_per_eV_per_atom_of_its_element": {"Fe 3d": 0.84, "Pd 4d": 0.31, "Bi 6s": 0.089, "Bi 6p": 0.4}}, "structure": {"cell": {"a": 13.991, "b": 4.032, "c": 6.29, "beta": 106.64}, "sites": [["Fe", "4i", 0.2786, 0, 0.347], ["Pd", "4i", 0.1027, 0, 0.4729], ["Pd", "4i", 0.1831, 0, 0.924], ["Pd", "4i", 0.3437, 0, 0.7735], ["Pd", "4i", 0.4543, 0, 0.274], ["Bi", "2a", 0, 0, 0]], "relaxed_in": "r²SCAN", "starting_structure": "a calculated one from the Alexandria database"}, "ground_state": {"method": "r²SCAN", "program": "our DFT code", "energy_above_hull_meV_per_atom": 20, "magnetic_order": "ferromagnetic"}, "notes_on_the_results": {"notes": ["Within 1.5 eV of the Fermi level the density of states, per eV and atom and averaged over about 0.1 eV, is highest (1.68) at the lower end of that range. Within 1.5 eV of the Fermi level it is lowest (0.47) at the upper end of that range."]}, "run_times": {"this_property": ["Our DFT code, r²SCAN single point with density of states (11 atoms, 486 k-points, 3,179-point k-mesh for the density of states, spin-polarised): 4.3 min on 16 vCPUs (Intel Xeon)."]}}